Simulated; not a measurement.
{"formula": "Rb3U2O5F2", "space_group": "Cmcm", "property": "band gap", "method": {"name": "HSE06, without phonons or spin–orbit coupling", "program": "dft", "known_error": "We have no test on such magnets, and in our tests on four magnetic dioxides of actinides HSE06 missed the measured gap by 0.3 eV on average."}, "notes": ["The least direct gap is taken within one spin.", "HSE06's band edges were sought on its k-mesh, at points where the ground state's bands lie at or near their edges, and where its own levels pointed to a narrower gap. So a place that symmetry doesn't fix is usually taken from those bands, and is only rough.", "Spin–orbit coupling, which is left out, splits a partly filled f shell, and may change this gap markedly.", "Coordinates of k are in the reciprocal axes of the conventional cell.", "The remaining notes are on the crystal's structure and ground state.", "The ground state's moments on uranium are the spins alone, without the orbital moments that spin–orbit coupling brings. The real moments on uranium, and their order, may be quite different, or they may vanish.", "r²SCAN+U can choose the wrong magnetic order, or give one to a crystal that really has none.", "With a U, an order of the f orbitals can distort a crystal far more than it really does."], "structure": {"cell": {"a": 6.164, "b": 23.587, "c": 6.142}, "sites": [["Rb", "4c", 0, 0.062, 0.25], ["Rb", "4c", 0, 0.2501, 0.25], ["Rb", "4c", 0, 0.4378, 0.25], ["U", "4c", 0, 0.6566, 0.25], ["U", "4c", 0, 0.8423, 0.25], ["O", "4c", 0, 0.7469, 0.25], ["O", "16h", 0.2437, 0.3482, 0.5049], ["F", "4c", 0, 0.5575, 0.25], ["F", "4c", 0, 0.9442, 0.25]], "relaxed_in": "r²SCAN+U (U = 1 eV on uranium)", "starting_structure": "a calculated one from the Alexandria database"}, "values": {"band_gap_eV": 2.47, "gap_type": "between opposite spins", "valence_top_at": "near k = (0, 0.8, 0.2)", "conduction_bottom_at": "zone-boundary point k = (0, 1, 0)", "least_direct_gap_eV": 2.67, "least_direct_gap_at": "Γ", "band_gap_with_spin_orbit_eV": null, "sizes_of_the_largest_moments_within_atomic_spheres_μB": {"U": 1.68}}, "ground_state": {"method": "r²SCAN+U", "program": "dft", "energy_above_hull_meV_per_atom": 45, "band_gap_eV": 1.31, "band_gap_with_spin_orbit_eV": 1.02, "magnetic_order": "ferrimagnetic"}, "notes_on_the_results": {"notes": ["The valence top is in the majority spin, and the conduction bottom in the other.", "At their nearest, the two edges' k-points lie 0.21 Å⁻¹ apart.", "HSE06 with spin–orbit coupling isn't set up here for magnets. The change that the coupling makes in r²SCAN+U would leave a gap of 2.17 eV, but what it does to this partly filled shell there needn't hold in HSE06.", "The remaining notes are on the crystal's structure and ground state.", "The crystal's relaxation began in space group I4/mmm with 12 atoms in the primitive cell, and didn't keep that symmetry.", "Against the structure on which the magnetic orders were first compared, the lowest one's relaxation shifts atoms by up to 0.07 Å."]}, "run_times": {"this_property": ["HSE06 single point with band energies (24 atoms, 25 k-points, bands at 6 k-points, spin-polarised): 12 min on 16 vCPUs (Intel Xeon).", "HSE06 single point with band energies (24 atoms, 25 k-points, bands at 6 k-points, spin-polarised): 9.1 min on 32 vCPUs (Intel Xeon).", "PBEsol+U single point, 2 runs (24 atoms, 9 k-points, spin-polarised): 41 to 44 s each on 4 vCPUs (Intel Xeon).", "PBEsol+U search for the lowest filling of the orbitals (24 atoms, 9 k-points, spin-polarised, light settings): 6.5 min on 4 vCPUs (Intel Xeon).", "Together these used 8.7 vCPU-hours."]}}